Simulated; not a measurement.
{"title": "the dangling bond of (*Ge)(*GeH)₂Ge• taking F from NF₃, on Ge(110), with one H on each top Ge atom", "sort": "a dangling bond's halogenation", "process": "chemical etching, by neutral molecules or atoms in a vacuum, with no ions, light or solvent", "equation": "(*Ge)(*GeH)₂Ge• + NF₃(g) → (*Ge)(*GeH)₂GeF + NF₂(g)", "notation": "A star marks an atom that is bound to the rest of the solid, a dot a dangling bond, and (g) one molecule or atom in the gas.", "surface": "Ge(110), with one H on each top Ge atom. On the reacting Ge atom, H was taken off, which leaves a dangling bond.", "molecules": ["NF₃, nitrogen trifluoride"], "series": [{"series": "A dangling bond takes a halogen from a molecule (the surface: Ge(110), with one H on each top Ge atom; the site: 1; the atom's end groups: none; the atom's bonds to the solid: 3)", "what_changes": "the etchant", "here": "NF₃"}, {"series": "A dangling bond takes a halogen from a molecule (the etchant: NF₃; the atom's end groups: none; the atom's bonds to the solid: 3)", "what_changes": "the surface and its site", "here": "Ge(110), with one H on each top Ge atom; site 1; (*Ge)(*GeH)₂Ge"}], "method": {"slab": "The slab was cut from the bulk crystal, with 5 atomic layers and an H-capped back. The lowest layer and its H are held. For this record DFT relaxed all but the 24 held atoms of the slab's 83 (Ge₆₀H₂₃), in a periodic cell of 12.00 by 11.31 Å at 90° (1.36 nm²) that is 30 Å high. The cell's sides and the held atoms' places were set beforehand, with our DFT code, another plane-wave PAW code.", "dft": "Plane-wave PAW DFT in VASP 6.6.1, with a cutoff of 500 eV, a 2×2 mesh of k-points shifted from Γ by 0.5 and 0.5 of a step, Gaussian smearing of 0.01 eV and a dipole correction. Each gas is one molecule in a box, at the same cutoff. The PAW datasets are VASP's F_GW_new, Ge_GW, Ge_d, H_GW and N_GW_new, whose projectors are applied in real space on slabs. Of an element's two, the one with the d shell as valence is for its atoms in the bonds that the search named, those that leave, those bound to N, O or F before the step, and a gas's. Structures were converged on r²SCAN+rVV10's own forces, to 0.045 eV/Å unless a doubt says otherwise, by our optimiser, in which a learned potential only chooses the next point. Each energy is then a single point from a fresh start, with its total moment held at a whole number. Where a closed shell on a slab had orbitals that polarise easily, or a narrow gap, a start with opposed moments was tried too, and a triplet if that won, if the gap was narrow or, in r²SCAN+rVV10, if one atom had filled and empty levels close together. A molecule with a small gap was tried at other total moments. Other methods began from r²SCAN+rVV10's moments, and on a slab kept an open shell's total. The lowest state is given, and that search can miss a lower one. The values in HSE06-D3(BJ), rev-vdW-DF2 and RPBE are such single points on r²SCAN+rVV10's structures, and not those methods' own minima or saddles. RPBE has no dispersion term, so can put a state that dispersion binds, as it does a large adsorbed molecule, far too high. Short launches in RPBE start each run, seed its spins, and print the charges of r²SCAN+rVV10's orbitals, which they then hold still. Their energies and forces, of which VASP can warn, aren't used. HSE06's exact exchange is on VASP's coarser grid (PRECFOCK = Fast), which by an estimate puts about 1% of such cases off by 0.02 to 0.05 eV, or over 10% of a small value.", "search": "Paths were searched with the potential PET-MAD (PET-MAD-S 1.6, learned from r²SCAN without spin), with D3(BJ) added. From 1 choice of reacting atoms it relaxed 112 poses with the bonds half made, tried to climb from 16 of them to saddles, and drove the bonds from 10 other starts, and found 9 paths, repeats included. 3 of the lowest paths were then tried in DFT. The record gives one that runs downhill from the gas if there is one, and otherwise the lowest, preferring those without side reactions. Each saddle has a negative curvature in DFT, and was followed down on both sides. A lower path, or another reaction altogether, may exist. Any barrier between the gas and the path's start wasn't searched for in DFT. Beside those counts, a second search from 40 new starts, with another learned potential, offered DFT no further path. The lowest product was also sought by a second search, from new starts.", "clusters": "A value “on a cluster” is the slab's in HSE06-D3(BJ), plus the named method's less HSE06-D3(BJ)'s on H9F3Ge4N, which is cut from each structure around the reacting atoms, with H on its 7 cut bonds. A gas is its own cluster. Those runs are PySCF's, all-electron and scalar-relativistic (X2C), with density fitting and no counterpoise correction. The functionals are in x2c-TZVPPall with added diffuse functions, and the VV10 and rVV10 terms are evaluated on densities that were converged without them. Whatever the cluster leaves out, such as most of a molecule's binding by dispersion, stays the hybrid's. As a test of the cut, the change from r²SCAN+rVV10 to HSE06-D3(BJ) in the barrier differs by 0.00 eV between cluster and slab, or 1% of that value. In six steps of deposition, ωB97M-V's values on a cluster lay a mean 0.07 eV (6%) from its values on the whole slab in our DFT code, mostly binding more, and 0.19 eV (25%) for one adsorption.", "zero_point_terms": "They are harmonic, from the vibrations of 10 atoms at and around the reacting bonds, with all the others held. DFT's are from central differences of 0.03 Å, which soften the turning of an X–H, so that a free H₂'s or HF's reads up to about 200i cm⁻¹. "}, "known_errors": ["For five abstractions of H from silanes and germane by H or Br atoms in the gas, whose measured activation energies are 0.03 to 0.22 eV, r²SCAN+rVV10 and HSE06-D3(BJ) gave no barrier, and CCSD(T) on r²SCAN+rVV10's paths was 67% too low, so all missed our mark. These checks, and any counts of repeated searches, are from calculations in our DFT code, another code. The quickest 26 of 28 steps that were searched afresh in both codes had the same sort of outcome, though in one a search found only a part of the path. Their r²SCAN+rVV10 barriers and other energies differed by a mean 0.018 eV (under 2%), and by at most 0.05 eV but for two reaction energies (0.13 and 0.28 eV), whose searches probably found different products. The other 2 weren't compared.", "In a random 44 steps with a whole barrier, a harder search from another seed moved that by a mean 0.04 eV (3%), and lowered no highest saddle by over 0.05 eV, but in two it found only a barrier 0.3 or 0.5 eV (5 or 48%) higher. Of eight with a partial or stray path, it lowered one by 1.05 eV (75% of those barriers' mean). Of 11 with no barrier, it gave a saddle in one. ", "Energies are electronic ones, extrapolated to no smearing, with no zero-point, thermal or entropy terms and no spin–orbit coupling. They hold for this slab and coverage, and the slab's size wasn't varied for this case."], "doubts": ["Semilocal DFT spreads an unpaired electron too widely, which usually lowers a radical's barriers, and can remove them."], "reacting_bonds": {"mechanism_searched": "The reacting Ge atom takes F from the molecule, whose rest leaves as a radical.", "site_and_mechanism": "directly", "bonds_to_form": ["Ge49–F85"], "bonds_to_break": ["F85–N84"]}, "outcome": "One saddle was found on the path.", "values": [{"quantity": "barrier", "definition": "The energy of the saddle less that of the path's start.", "eV": {"r²SCAN+rVV10": 0.13, "HSE06-D3(BJ)": 0.28, "rev-vdW-DF2": 0.05, "RPBE": 0.14, "ωB97M-V on a cluster": 0.36}, "agreement": "The slab's 3 methods with dispersion span 0.23 eV, or 177% of r²SCAN+rVV10's value.", "zero_point_term_to_add_eV": {"r²SCAN+rVV10": -0.04}}, {"quantity": "saddle's energy from the gas", "definition": "The energy of the saddle less that of the reactants apart. It's negative where the saddle lies below the gas's level.", "eV": {"r²SCAN+rVV10": -0.02, "HSE06-D3(BJ)": 0.16, "rev-vdW-DF2": -0.08, "RPBE": 0.22, "ωB97M-V on a cluster": 0.25}, "agreement": "The slab's 3 methods with dispersion disagree on the sign, and span 0.24 eV.", "zero_point_term_to_add_eV": {"r²SCAN+rVV10": -0.03}}, {"quantity": "reverse barrier", "definition": "The energy of the saddle less that of the path's end.", "eV": {"r²SCAN+rVV10": 2.45, "HSE06-D3(BJ)": 2.58, "rev-vdW-DF2": 2.12, "RPBE": 2.23, "ωB97M-V on a cluster": 2.69}, "agreement": "The slab's 3 methods with dispersion span 0.46 eV, or 19% of r²SCAN+rVV10's value.", "zero_point_term_to_add_eV": {"r²SCAN+rVV10": 0.0}}, {"quantity": "largest rise", "definition": "Each method's own largest rise from one state to a later one, between the reactants and the products, among the states that it calculated. In r²SCAN+rVV10 it's from the path's end to the products apart.", "eV": {"r²SCAN+rVV10": 0.15, "HSE06-D3(BJ)": 0.28, "rev-vdW-DF2": 0.12, "RPBE": 0.22, "ωB97M-V on a cluster": 0.36}, "agreement": "The slab's 3 methods with dispersion span 0.16 eV, or 107% of r²SCAN+rVV10's value.", "zero_point_term_to_add_eV": {"r²SCAN+rVV10": -0.02}}, {"quantity": "adsorption energy", "definition": "The energy of the path's start less that of the reactants apart. It's negative where the gas binds, before it reacts. Only places near the reacting sites were searched.", "eV": {"r²SCAN+rVV10": -0.15, "HSE06-D3(BJ)": -0.12, "rev-vdW-DF2": -0.13, "RPBE": 0.07, "ωB97M-V on a cluster": -0.12}, "agreement": "The slab's 3 methods with dispersion agree on the sign, and span 0.03 eV, or 20% of r²SCAN+rVV10's value. RPBE, without dispersion, has the opposite sign to r²SCAN+rVV10.", "zero_point_term_to_add_eV": {"r²SCAN+rVV10": 0.01}}, {"quantity": "reaction energy", "definition": "The energy of the products apart less that of the reactants apart. It's negative where the step releases energy. The surface after was relaxed from this path's end, and may not be in its lowest form.", "eV": {"r²SCAN+rVV10": -2.32, "HSE06-D3(BJ)": -2.3, "rev-vdW-DF2": -2.08, "RPBE": -2.08, "ωB97M-V on a cluster": -2.32}, "agreement": "The slab's 3 methods with dispersion agree on the sign, and span 0.24 eV, or 10% of r²SCAN+rVV10's value. RPBE, without dispersion, has the same sign as r²SCAN+rVV10.", "zero_point_term_to_add_eV": {"r²SCAN+rVV10": -0.05}}, {"quantity": "reaction energy before anything leaves", "definition": "The energy of the path's end less that of the reactants apart.", "eV": {"r²SCAN+rVV10": -2.47, "HSE06-D3(BJ)": -2.41, "rev-vdW-DF2": -2.2, "RPBE": -2.01, "ωB97M-V on a cluster": -2.45}, "agreement": "The slab's 3 methods with dispersion agree on the sign, and span 0.27 eV, or 11% of r²SCAN+rVV10's value. RPBE, without dispersion, has the same sign as r²SCAN+rVV10.", "zero_point_term_to_add_eV": {"r²SCAN+rVV10": -0.03}}, {"quantity": "desorption energy of what leaves", "definition": "The energy of the products apart less that of the path's end. It includes the surface's relaxation afterwards, and no barrier to it was searched for.", "eV": {"r²SCAN+rVV10": 0.15, "HSE06-D3(BJ)": 0.11, "rev-vdW-DF2": 0.12, "RPBE": -0.07, "ωB97M-V on a cluster": 0.12}, "agreement": "The slab's 3 methods with dispersion agree on the sign, and span 0.04 eV, or 27% of r²SCAN+rVV10's value. RPBE, without dispersion, has the opposite sign to r²SCAN+rVV10.", "zero_point_term_to_add_eV": {"r²SCAN+rVV10": -0.02}}], "rate_constants": {"about": "log₁₀ of rates in s⁻¹ over one saddle at one site, by harmonic transition-state theory. Each takes its method's energies, and r²SCAN+rVV10's quantum vibrations of the atoms that the zero-point terms cover, with those under 50 cm⁻¹ raised to that. The spread is that of the methods with dispersion. It isn't the whole error, since tunnelling, other paths, anharmonic motion and the other atoms' entropy are left out. None is given where a barrier is too low for the theory, or from a molecule that the method binds by under 3kT. They haven't been checked against measurements, and aren't rates of growth or etching.", "tables": [{"of": "From the gas over the saddle. It's for a free site and an ideal gas at 1 Torr, and holds while adsorbed molecules mostly desorb again. None is given where they would mostly fill the site.", "rates": [{"celsius": 25, "log10_per_second": {"r²SCAN+rVV10": 2.7, "HSE06-D3(BJ)": -0.4, "rev-vdW-DF2": 3.7, "RPBE": -1.3, "ωB97M-V on a cluster": -1.8}, "spread_in_decades": 5.5}, {"celsius": 250, "log10_per_second": {"r²SCAN+rVV10": 2.8, "HSE06-D3(BJ)": 1.1, "rev-vdW-DF2": 3.5, "RPBE": 0.6, "ωB97M-V on a cluster": 0.3}, "spread_in_decades": 3.2}, {"celsius": 600, "log10_per_second": {"r²SCAN+rVV10": 3.2, "HSE06-D3(BJ)": 2.1, "rev-vdW-DF2": 3.5, "RPBE": 1.8, "ωB97M-V on a cluster": 1.6}, "spread_in_decades": 1.9}]}, {"of": "From the path's start over the saddle. The molecule can desorb instead, so this doesn't rank gases by how readily they react.", "rates": [{"celsius": 25, "log10_per_second": {"r²SCAN+rVV10": 10.9, "HSE06-D3(BJ)": 8.3, "rev-vdW-DF2": null, "RPBE": null, "ωB97M-V on a cluster": 7.0}}, {"celsius": 250, "log10_per_second": {"r²SCAN+rVV10": 11.7, "HSE06-D3(BJ)": null, "rev-vdW-DF2": null, "RPBE": null, "ωB97M-V on a cluster": null}}]}, {"of": "Backwards from the path's end over the saddle. The molecule can desorb instead, so this doesn't rank gases by how readily they react.", "rates": [{"celsius": 25, "log10_per_second": {"r²SCAN+rVV10": -29.2, "HSE06-D3(BJ)": -31.4, "rev-vdW-DF2": -23.6, "RPBE": null, "ωB97M-V on a cluster": -33.3}, "spread_in_decades": 9.7}]}]}, "notes": ["A separate search over sites and conformers found no product of this equation alone that lies more than 0.05 eV below this path's."], "states": {"about": "All of these are r²SCAN+rVV10's, unless a key names another method. An atom's number is its place in the cell, and a bonded neighbour is any atom within about 1.3 times the sum of the covalent radii, which at a saddle can be a mere contact. Energies count from the surface before the step, with any arriving gas far away. An imaginary wavenumber is from DFT's curvature along a direction that the optimiser's model gave, so its size is roughly a lower limit. Stiff vibrations are the harmonic ones above 1300 cm⁻¹, of the atoms around the reacting bonds alone. An atom's moment is that within its Voronoi cell. A slab's gap and edges are those of the whole thin slab at its k-points, surface states and underside included, so they aren't the material's own. Those points omit Γ, so they can overstate even the slab's gap, and serve only to compare states. Where a molecule has no bound empty level, its LUMO is a state of its box. The dipole is the whole cell's, and is positive where its positive end is on top. Bader's charges are left out where their basins were doubtful, and on a slab with covalent bonds between like atoms, where their signs can mislead. Hirshfeld's are on another scale, and are usually several times smaller. ", "in_order": [{"state": "the surface before the step", "is": "a minimum", "stiff_vibrations_per_cm": [2062, 2066], "bonded_neighbours_Å": {"Ge49": "Ge55 2.43, Ge57 2.43, Ge45 2.44"}, "hirshfeld_charges_e": {"Ge49": 0.01}, "moments_muB": {"cell": 1.0, "Ge49": 0.57}, "gap_eV": {"r²SCAN+rVV10": 0.82, "HSE06-D3(BJ)": 1.15}, "band_edges_from_the_vacuum_eV": {"r²SCAN+rVV10": {"highest_filled": -4.87, "lowest_empty": -4.05}, "HSE06-D3(BJ)": {"highest_filled": -5.03, "lowest_empty": -3.88}}, "dipole_e_Å": -0.03}, {"state": "the arriving gas", "is": "a molecule of NF₃", "lengths_Å": {"F85–N84": 1.38}, "bonded_neighbours_Å": {"N84": "F87 1.38, F86 1.38, F85 1.38", "F85": "N84 1.38"}, "hirshfeld_charges_e": {"N84": 0.21, "F85": -0.07}, "homo_lumo_gap_eV": {"r²SCAN+rVV10": 8.01, "HSE06-D3(BJ)": 9.67}}, {"state": "the path's start", "is": "a minimum", "energy_eV": -0.15, "lengths_Å": {"Ge49–F85": 4.41, "F85–N84": 1.38}, "stiff_vibrations_per_cm": [2064, 2068], "bonded_neighbours_Å": {"Ge49": "Ge55 2.43, Ge57 2.43, Ge45 2.44", "N84": "F85 1.38, F87 1.38, F86 1.38", "F85": "N84 1.38"}, "hirshfeld_charges_e": {"Ge49": 0.01, "N84": 0.23, "F85": -0.06}, "moments_muB": {"cell": 1.0, "Ge49": 0.57}, "gap_eV": {"r²SCAN+rVV10": 0.81, "HSE06-D3(BJ)": 1.15}, "dipole_e_Å": -0.07}, {"state": "the saddle", "is": "a saddle", "energy_eV": -0.02, "lengths_Å": {"Ge49–F85": 2.62, "F85–N84": 1.53}, "angles_deg": {"N84–F85–Ge49": 175}, "imaginary_wavenumber_per_cm": 410, "stiff_vibrations_per_cm": [2066, 2069], "bonded_neighbours_Å": {"Ge49": "Ge55 2.43, Ge57 2.43, Ge45 2.44", "N84": "F86 1.37, F87 1.37, F85 1.53", "F85": "N84 1.53"}, "hirshfeld_charges_e": {"Ge49": 0.04, "N84": 0.21, "F85": -0.13}, "moments_muB": {"cell": 1.0, "Ge49": 0.44, "N84": 0.14}, "gap_eV": {"r²SCAN+rVV10": 0.79, "HSE06-D3(BJ)": 1.12}, "dipole_e_Å": -0.05}, {"state": "the path's end", "is": "a minimum", "energy_eV": -2.47, "lengths_Å": {"Ge49–F85": 1.78, "F85–N84": 2.8}, "stiff_vibrations_per_cm": [2071, 2075], "bonded_neighbours_Å": {"Ge49": "F85 1.78, Ge57 2.43, Ge45 2.43, Ge55 2.43", "N84": "F86 1.36, F87 1.36", "F85": "Ge49 1.78"}, "hirshfeld_charges_e": {"Ge49": 0.18, "N84": 0.12, "F85": -0.25}, "moments_muB": {"cell": 1.0, "N84": 0.79}, "gap_eV": {"r²SCAN+rVV10": 1.52, "HSE06-D3(BJ)": 2.17}, "dipole_e_Å": -0.2}, {"state": "the surface after the step", "is": "a minimum", "lengths_Å": {"Ge49–F85": 1.78}, "stiff_vibrations_per_cm": [2070, 2075], "bonded_neighbours_Å": {"Ge49": "F85 1.78, Ge45 2.44, Ge57 2.44, Ge55 2.44", "F85": "Ge49 1.78"}, "hirshfeld_charges_e": {"Ge49": 0.18, "F85": -0.25}, "gap_eV": {"r²SCAN+rVV10": 2.13, "HSE06-D3(BJ)": 2.47}, "band_edges_from_the_vacuum_eV": {"r²SCAN+rVV10": {"highest_filled": -5.18, "lowest_empty": -3.05}, "HSE06-D3(BJ)": {"highest_filled": -5.36, "lowest_empty": -2.89}}, "dipole_e_Å": -0.17}, {"state": "the leaving gas", "is": "a molecule of NF₂", "bonded_neighbours_Å": {"N84": "F86 1.36, F87 1.36"}, "hirshfeld_charges_e": {"N84": 0.12}, "moments_muB": {"molecule": 1.0, "N84": 0.79}, "homo_lumo_gap_eV": {"r²SCAN+rVV10": 3.43, "HSE06-D3(BJ)": 5.02}}]}, "structures": {"about": "Positions in Å of the reacting groups and the atoms that hold them, with the vacuum along +z. The minima and saddles are r²SCAN+rVV10's. The slab is periodic in its plane, so two bonded atoms may be printed a cell apart.", "the path's start": "Ge45 6.00 0.01 13.26; Ge49 6.00 1.42 15.25; Ge55 4.01 2.81 15.22; Ge57 8.00 2.81 15.22; N84 6.03 -2.79 18.47; F85 5.95 -1.42 18.62; F86 4.97 -3.23 19.25; F87 7.12 -3.11 19.26", "the saddle": "Ge45 6.00 0.00 13.25; Ge49 6.00 1.45 15.21; Ge55 4.00 2.82 15.23; Ge57 8.00 2.82 15.23; N84 6.04 -1.33 18.30; F85 6.01 -0.25 17.21; F86 5.01 -0.92 19.09; F87 7.13 -0.94 19.02", "the path's end": "Ge45 6.00 -0.02 13.20; Ge49 6.00 1.47 15.12; Ge55 3.98 2.82 15.23; Ge57 8.03 2.82 15.23; N84 6.10 -1.55 18.55; F85 6.01 0.38 16.53; F86 5.06 -0.81 19.01; F87 7.19 -0.86 18.96"}, "run_times": ["search for the step's paths with the learned potential PET-MAD and D3(BJ) (87 atoms): 2,400 s on 16 vCPUs (AMD EPYC).", "starts for a second search with the learned potential PET-MAD and D3(BJ) (87 atoms): 218 s on 8 vCPUs (Intel Xeon).", "searches for saddles and their ends with a learned potential, and not DFT (87 atoms): 56 s on one shared H100.", "search for the lowest product with the learned potential PET-MAD and D3(BJ) (87 atoms): 82 s on 16 vCPUs (AMD EPYC).", "first guesses at the step's saddles with the learned potential PET-MAD and D3(BJ) (87 atoms): 202 s on 16 vCPUs (AMD EPYC).", "relaxations with a learned potential, and not DFT (84 atoms): 5 s on one shared H100.", "checks of the proposed structures with the learned potential PET-MAD and D3(BJ) (87 atoms): 31 s on 8 vCPUs (Intel Xeon).", "single points of a molecule or a capped cluster in HSE06-D3(BJ), ωB97M-V, r²SCAN+rVV10, in a triple-zeta basis, in PySCF, 4 runs (3 to 14 atoms): 16 to 234 s each on 8 vCPUs (Intel Xeon).", "single points of a molecule or a capped cluster in HSE06-D3(BJ), ωB97M-V, r²SCAN+rVV10, in a triple-zeta basis, in PySCF, 3 runs (17 atoms): 334 to 464 s each on 16 vCPUs (AMD EPYC, Intel Xeon)."]}